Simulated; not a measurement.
{"material": "amorphous Al₁O₀.₃₃N₀.₇₈ on monolayer WS₂", "family": "amorphous insulators on monolayer channels", "design": {"channel": "WS2", "host": "Al", "guest": null, "share": 0.4, "nitrogen": 0.7}, "what": "one periodic stack of amorphous Al₁O₀.₃₃N₀.₇₈ and monolayer WS₂, with two interfaces", "formula": "Al72W12H8N58O25S24", "method": "A stack is periodic, with one perfect trigonal prismatic sheet of 12 formula units between the two faces of a film of the insulator. The film was melted and quenched alone by the learned potential PET-MAD, with every mass set to 25 u, and four hydrogens on each face, which extra anions balance (two H₂O in an oxide). Restraints kept it within 21 Å, the anions apart, and each hydrogen on an anion near its face. That potential, with D3's dispersion, laid the sheet on the film and set the stack's height. Then r²SCAN+rVV10 relaxed its atoms for up to about eight steps at Γ, and r²SCAN at one other k-point lined up the sheet and the film's middle by the potentials at their atoms. The insulator's edges are medians over 6 cells of the glass alone, which PET-MAD quenched and r²SCAN relaxed. They are from PBE0 with 1/ε∞ of exact exchange, in one snapshot of PET-MAD's zero-point and 300 K vibrations. The sheet is cut from the 2H crystal, as r²SCAN+rVV10 relaxes that. Its edges are the free sheet's in HSE06, each moved as spin–orbit coupling moves r²SCAN's. The code is our DFT code, but for the crystal, the spin–orbit shifts and the glass's ε∞, which are VASP's.", "check_against_measurements": {"summary": "This method failed its check, against 20 barriers for holes by photoemission on MoS₂ and WS₂ of one or more layers. A change of insulator was 1.31 eV off (root mean square), where 0.5 was allowed and predicting no change gives 1.28. The values were 1.0 eV off, and the worst, one each of TiO₂ and ZnO, 2.5 eV. Three changes of channel on silica were 0.95 eV off, against 0.57. Six conduction edges by internal photoemission were from 0.4 eV too low to 1.4 eV too high. These figures are from before hydrogen was tethered to the anions in the melt. The channel's gap, which the barrier for electrons subtracts, is unchecked, as are the density, the permittivity and the bonds.", "properties": {}}, "caveats": ["The barriers rest on the dipoles of the film's faces, which the potential and the assumed amount of hydrogen set, and the standard errors leave that out. The potential feels no long-range field, and nothing keeps a film unpolarised. So a stack's barriers are for the film's middle, between faces whose own can differ by 2 eV. An insulator that is grown on a sheet may meet it quite differently, and its screening of the sheet's gap isn't included.", "A stack has a gap if r²SCAN gives it over 0.3 eV at its one k-point. The others are averaged in, and the mean is unsound if they are the majority.", "By our own rule, a cell is partly crystallised if its cations' strongest Bragg peak is over half a perfect crystal's. Glassy ones have 0.15 to 0.4 of it, and some lie between.", "The hybrid's gaps of these glasses can miss those of real films by about 2 eV either way. Silica's is 9.9 eV against a measured 8.9 (Afanas'ev and Stesmans, 2000).", "The quick quench leaves defects in some films, such as molecules of water, or silicon with under four anions."], "this_stack": {"electron_barrier_ev": 0.823, "hole_barrier_ev": 1.453, "r2scan_gap_at_one_k_point_ev": 1.738}, "mean_of_all_stacks": {"electron_barrier_ev": 1.183, "hole_barrier_ev": 1.091, "percent_with_a_gap": 100.0}, "partly_crystallised": false, "strongest_bragg_peak_of_the_cations": 0.176, "closest_pair_across_without_hydrogen": {"atoms": "S–O", "angstrom": 2.91}, "hydrogens_on_no_anion": 0, "quench_ps": 14.4, "structure_from_learned_potential": {"lattice_angstrom": [[10.97, 0.0, 0.0], [-5.485, 9.5, 0.0], [0.0, 0.0, 25.883]], "sites_fractional": [["W", 0.1465, 0.6787, 0.0613], ["S", 0.8127, 0.3453, 0.9992], ["S", 0.8113, 0.347, 0.1191], ["W", 0.3131, 0.0122, 0.0613], ["S", 0.9817, 0.6805, 0.0], ["S", 0.9786, 0.6784, 0.121], ["W", 0.1466, 0.1791, 0.0614], ["S", 0.8124, 0.8448, 0.0006], ["S", 0.8141, 0.8465, 0.1214], ["W", 0.3124, 0.5123, 0.0623], ["S", 0.9801, 0.1786, 0.0004], ["S", 0.9797, 0.179, 0.1203], ["W", 0.4796, 0.8454, 0.0617], ["S", 0.1482, 0.5133, 0.0006], ["S", 0.1436, 0.5106, 0.1222], ["W", 0.4797, 0.346, 0.0616], ["S", 0.1472, 0.0135, 0.0012], ["S", 0.1465, 0.0126, 0.1213], ["W", 0.6462, 0.6788, 0.0616], ["S", 0.3124, 0.3454, 0.002], ["S", 0.313, 0.3459, 0.1222], ["W", 0.8125, 0.0117, 0.0607], ["S", 0.4789, 0.6776, 0.0021], ["S", 0.4803, 0.6795, 0.1225], ["W", 0.6461, 0.1787, 0.06], ["S", 0.3138, 0.8459, 0.001], ["S", 0.3125, 0.8458, 0.1221], ["W", 0.813, 0.5132, 0.0597], ["S", 0.4782, 0.1794, 0.0008], ["S", 0.4811, 0.1791, 0.1213], ["W", 0.9799, 0.8457, 0.0608], ["S", 0.6444, 0.5127, 0.0005], ["S", 0.6477, 0.5124, 0.1214], ["W", 0.9798, 0.3462, 0.0603], ["S", 0.6454, 0.0107, 0.0004], ["S", 0.6475, 0.0144, 0.1212], ["N", 0.0188, 0.2623, 0.7943], ["N", 0.9407, 0.8814, 0.3516], ["Al", 0.8946, 0.2335, 0.4493], ["N", 0.7606, 0.6627, 0.577], ["N", 0.9342, 0.7267, 0.8093], ["N", 0.7655, 0.6191, 0.2757], ["Al", 0.5846, 0.5161, 0.5506], ["Al", 0.7799, 0.9074, 0.4883], ["Al", 0.2207, 0.3651, 0.8243], ["Al", 0.6249, 0.9141, 0.322], ["Al", 0.4262, 0.7323, 0.6778], ["Al", 0.2918, 0.0271, 0.6834], ["N", 0.8572, 0.1775, 0.5786], ["N", 0.5969, 0.6046, 0.8137], ["N", 0.8397, 0.3662, 0.4822], ["Al", 0.4033, 0.5927, 0.3553], ["Al", 0.1985, 0.3914, 0.5377], ["N", 0.9837, 0.3559, 0.682], ["N", 0.1437, 0.203, 0.873], ["N", 0.8054, 0.4067, 0.7691], ["Al", 0.9708, 0.7253, 0.7337], ["Al", 0.2227, 0.5772, 0.4262], ["Al", 0.6101, 0.2811, 0.6016], ["O", 0.3561, 0.793, 0.5555], ["N", 0.3175, 0.3283, 0.7675], ["O", 0.3204, 0.957, 0.6243], ["N", 0.9066, 0.9298, 0.62], ["N", 0.0499, 0.7232, 0.5827], ["O", 0.7357, 0.768, 0.44], ["N", 0.5933, 0.728, 0.3396], ["N", 0.0734, 0.3293, 0.4828], ["Al", 0.1638, 0.7847, 0.6423], ["N", 0.7706, 0.2385, 0.3848], ["Al", 0.942, 0.322, 0.3586], ["O", 0.5712, 0.468, 0.7072], ["Al", 0.4285, 0.8989, 0.8679], ["N", 0.5326, 0.1815, 0.4326], ["Al", 0.9717, 0.5351, 0.4523], ["O", 0.0421, 0.4894, 0.3951], ["N", 0.2627, 0.8198, 0.8222], ["N", 0.1104, 0.8744, 0.6925], ["Al", 0.01, 0.0924, 0.8223], ["Al", 0.9447, 0.824, 0.5659], ["Al", 0.9562, 0.4842, 0.7211], ["Al", 0.6438, 0.3048, 0.3764], ["Al", 0.2254, 0.055, 0.2702], ["Al", 0.3132, 0.2843, 0.6113], ["N", 0.7018, 0.4231, 0.8757], ["N", 0.6075, 0.4596, 0.4833], ["Al", 0.6913, 0.0597, 0.5389], ["Al", 0.3497, 0.1768, 0.7827], ["Al", 0.1618, 0.0974, 0.5108], ["O", 0.1624, 0.0435, 0.8034], ["N", 0.7042, 0.4995, 0.3728], ["N", 0.4402, 0.229, 0.8453], ["Al", 0.9047, 0.3335, 0.8204], ["N", 0.9242, 0.4179, 0.303], ["O", 0.2835, 0.5546, 0.816], ["Al", 0.4504, 0.6261, 0.854], ["Al", 0.9393, 0.207, 0.7292], ["Al", 0.4841, 0.51, 0.7582], ["N", 0.0295, 0.7013, 0.3242], ["Al", 0.7186, 0.032, 0.8073], ["Al", 0.5877, 0.092, 0.7129], ["N", 0.9625, 0.9673, 0.5169], ["Al", 0.839, 0.5335, 0.3166], ["Al", 0.8309, 0.2819, 0.6349], ["O", 0.797, 0.9962, 0.3456], ["Al", 0.2565, 0.1199, 0.8764], ["N", 0.0038, 0.505, 0.8496], ["Al", 0.7145, 0.7998, 0.6027], ["Al", 0.5391, 0.4313, 0.858], ["N", 0.4716, 0.7714, 0.8912], ["O", 0.8531, 0.8076, 0.7283], ["N", 0.8751, 0.572, 0.6828], ["O", 0.7492, 0.1022, 0.7392], ["N", 0.6558, 0.8672, 0.5448], ["Al", 0.4814, 0.5255, 0.6591], ["Al", 0.7612, 0.2371, 0.2724], ["O", 0.4696, 0.8943, 0.7074], ["Al", 0.385, 0.9087, 0.768], ["N", 0.6042, 0.2512, 0.3031], ["O", 0.7449, 0.1871, 0.8433], ["Al", 0.8648, 0.5804, 0.6104], ["Al", 0.9282, 0.3619, 0.5445], ["Al", 0.7487, 0.6011, 0.4387], ["Al", 0.2198, 0.2681, 0.7054], ["Al", 0.4215, 0.4306, 0.4674], ["Al", 0.7625, 0.8309, 0.375], ["Al", 0.9701, 0.0901, 0.5767], ["Al", 0.1607, 0.6212, 0.8131], ["N", 0.8809, 0.277, 0.2193], ["O", 0.2408, 0.6675, 0.6568], ["O", 0.1552, 0.1403, 0.3118], ["N", 0.2767, 0.2234, 0.4566], ["O", 0.0962, 0.6333, 0.7487], ["Al", 0.3378, 0.0901, 0.4433], ["Al", 0.5002, 0.0546, 0.302], ["N", 0.3094, 0.9431, 0.2933], ["N", 0.1589, 0.651, 0.4783], ["N", 0.168, 0.213, 0.5654], ["Al", 0.273, 0.3196, 0.2815], ["Al", 0.7891, 0.7745, 0.7964], ["O", 0.1457, 0.6202, 0.2526], ["N", 0.069, 0.8855, 0.2418], ["N", 0.2824, 0.6713, 0.3589], ["Al", 0.1488, 0.8161, 0.4694], ["N", 0.5154, 0.9619, 0.3628], ["N", 0.5065, 0.3767, 0.6008], ["Al", 0.9225, 0.7846, 0.2886], ["N", 0.331, 0.489, 0.4174], ["Al", 0.3789, 0.9777, 0.5574], ["Al", 0.3227, 0.8596, 0.3611], ["Al", 0.1553, 0.4732, 0.644], ["O", 0.5023, 0.0564, 0.9011], ["Al", 0.6295, 0.0782, 0.4152], ["Al", 0.6002, 0.2134, 0.868], ["Al", 0.0361, 0.805, 0.3827], ["Al", 0.1701, 0.3002, 0.429], ["N", 0.9491, 0.6916, 0.4425], ["N", 0.2804, 0.4066, 0.6542], ["Al", 0.992, 0.0731, 0.346], ["N", 0.4121, 0.0795, 0.7402], ["N", 0.3945, 0.4538, 0.8817], ["Al", 0.1682, 0.6564, 0.5497], ["N", 0.3343, 0.2246, 0.2412], ["O", 0.5343, 0.9509, 0.8063], ["Al", 0.0424, 0.4248, 0.2439], ["N", 0.8083, 0.4014, 0.5881], ["N", 0.657, 0.2405, 0.6678], ["Al", 0.1065, 0.5828, 0.3262], ["N", 0.2232, 0.9121, 0.4065], ["Al", 0.8611, 0.5354, 0.8287], ["O", 0.1639, 0.3902, 0.2734], ["O", 0.6406, 0.0393, 0.272], ["N", 0.5643, 0.1372, 0.5483], ["N", 0.2524, 0.9832, 0.509], ["O", 0.1672, 0.9457, 0.8945], ["O", 0.4233, 0.4642, 0.3145], ["N", 0.4073, 0.5247, 0.5293], ["O", 0.2798, 0.1726, 0.6664], ["N", 0.7427, 0.0545, 0.467], ["Al", 0.471, 0.7142, 0.5565], ["O", 0.0357, 0.1232, 0.7069], ["N", 0.8274, 0.9513, 0.8181], ["Al", 0.6153, 0.5701, 0.3174], ["N", 0.5265, 0.6978, 0.6258], ["N", 0.0203, 0.2226, 0.3853], ["N", 0.1141, 0.4784, 0.5747], ["Al", 0.7036, 0.4153, 0.7097], ["O", 0.4504, 0.6177, 0.7184], ["Al", 0.116, 0.8617, 0.8348], ["Al", 0.9751, 0.9407, 0.6859], ["Al", 0.6397, 0.2951, 0.4893], ["Al", 0.1581, 0.7849, 0.2632], ["H", 0.3974, 0.2544, 0.2098], ["H", 0.5505, 0.2883, 0.282], ["H", 0.0438, 0.893, 0.2046], ["H", 0.8672, 0.2077, 0.1913], ["H", 0.1093, 0.226, 0.9061], ["H", 0.3452, 0.4184, 0.9159], ["H", 0.5524, 0.8124, 0.9166], ["H", 0.7436, 0.4578, 0.9116]]}, "structure_after_r2scan": {"lattice_angstrom": [[10.97, 0.0, 0.0], [-5.485, 9.5, 0.0], [0.0, 0.0, 25.883]], "sites_fractional": [["W", 0.0524, 0.6188, 0.0577], ["S", 0.718, 0.2841, 0.9973], ["S", 0.7173, 0.2838, 0.1185], ["W", 0.2179, 0.9514, 0.0575], ["S", 0.8853, 0.6181, 0.9973], ["S", 0.8858, 0.6183, 0.1188], ["W", 0.0513, 0.1179, 0.0579], ["S", 0.7169, 0.7832, 0.9973], ["S", 0.7182, 0.7846, 0.1189], ["W", 0.2191, 0.4524, 0.0586], ["S", 0.8843, 0.1177, 0.997], ["S", 0.8842, 0.116, 0.1177], ["W", 0.3849, 0.7844, 0.0585], ["S", 0.0524, 0.4515, 0.9973], ["S", 0.0527, 0.453, 0.1182], ["W", 0.385, 0.2845, 0.0591], ["S", 0.0502, 0.9509, 0.9972], ["S", 0.051, 0.9514, 0.1179], ["W", 0.5509, 0.6177, 0.0587], ["S", 0.2195, 0.2858, 0.9985], ["S", 0.2173, 0.2844, 0.1193], ["W", 0.7171, 0.9502, 0.058], ["S", 0.3846, 0.6181, 0.998], ["S", 0.385, 0.6183, 0.1197], ["W", 0.551, 0.1178, 0.0578], ["S", 0.2194, 0.7853, 0.9969], ["S", 0.2179, 0.7854, 0.1188], ["W", 0.7189, 0.4512, 0.0584], ["S", 0.3843, 0.1193, 0.9973], ["S", 0.3844, 0.1165, 0.1188], ["W", 0.8842, 0.7841, 0.058], ["S", 0.5517, 0.451, 0.9983], ["S", 0.5525, 0.4515, 0.1194], ["W", 0.8849, 0.2847, 0.058], ["S", 0.5506, 0.9509, 0.9981], ["S", 0.5517, 0.9517, 0.1191], ["N", 0.0402, 0.276, 0.7948], ["N", 0.9619, 0.8954, 0.3529], ["Al", 0.9164, 0.2478, 0.4496], ["N", 0.7824, 0.6757, 0.5775], ["N", 0.9557, 0.74, 0.81], ["N", 0.7871, 0.6344, 0.2762], ["Al", 0.6062, 0.529, 0.5513], ["Al", 0.8012, 0.9207, 0.489], ["Al", 0.2425, 0.3783, 0.8252], ["Al", 0.6472, 0.9297, 0.3218], ["Al", 0.4477, 0.7451, 0.6784], ["Al", 0.3134, 0.0399, 0.6842], ["N", 0.8781, 0.1902, 0.5796], ["N", 0.6173, 0.6172, 0.8148], ["N", 0.8615, 0.3795, 0.4831], ["Al", 0.4238, 0.6072, 0.3557], ["Al", 0.2199, 0.4047, 0.5383], ["N", 0.0054, 0.3686, 0.6828], ["N", 0.1632, 0.2143, 0.873], ["N", 0.8271, 0.4195, 0.77], ["Al", 0.9916, 0.7379, 0.7348], ["Al", 0.2427, 0.5895, 0.4268], ["Al", 0.6314, 0.2938, 0.6025], ["O", 0.378, 0.8064, 0.5558], ["N", 0.3389, 0.3415, 0.7681], ["O", 0.3413, 0.9697, 0.6249], ["N", 0.9287, 0.9425, 0.6205], ["N", 0.0713, 0.7362, 0.5834], ["O", 0.7562, 0.7813, 0.4404], ["N", 0.6139, 0.7428, 0.3397], ["N", 0.0956, 0.3435, 0.4831], ["Al", 0.185, 0.797, 0.6431], ["N", 0.7919, 0.253, 0.3859], ["Al", 0.962, 0.3346, 0.3589], ["O", 0.5932, 0.4814, 0.7079], ["Al", 0.4508, 0.911, 0.8686], ["N", 0.5537, 0.1945, 0.4331], ["Al", 0.9929, 0.5481, 0.4535], ["O", 0.0627, 0.503, 0.3957], ["N", 0.2837, 0.8329, 0.8235], ["N", 0.1318, 0.8867, 0.6933], ["Al", 0.0306, 0.1049, 0.8225], ["Al", 0.9663, 0.837, 0.5666], ["Al", 0.9778, 0.4966, 0.7222], ["Al", 0.6652, 0.319, 0.377], ["Al", 0.2465, 0.0699, 0.2704], ["Al", 0.3342, 0.2963, 0.612], ["N", 0.7219, 0.4363, 0.8763], ["N", 0.6289, 0.4727, 0.4839], ["Al", 0.7125, 0.0727, 0.5396], ["Al", 0.3706, 0.1895, 0.7834], ["Al", 0.183, 0.1112, 0.5113], ["O", 0.1836, 0.0555, 0.8045], ["N", 0.7247, 0.5143, 0.3732], ["N", 0.461, 0.2422, 0.846], ["Al", 0.9261, 0.3463, 0.8214], ["N", 0.9437, 0.4322, 0.3042], ["O", 0.3041, 0.568, 0.8164], ["Al", 0.4711, 0.6385, 0.8544], ["Al", 0.96, 0.2187, 0.73], ["Al", 0.5057, 0.5232, 0.7589], ["N", 0.0502, 0.7158, 0.3249], ["Al", 0.7394, 0.0443, 0.8079], ["Al", 0.6085, 0.105, 0.7139], ["N", 0.9843, 0.9808, 0.5175], ["Al", 0.8601, 0.5488, 0.3173], ["Al", 0.8522, 0.2943, 0.636], ["O", 0.8186, 0.01, 0.3458], ["Al", 0.2773, 0.1332, 0.877], ["N", 0.0246, 0.5176, 0.8507], ["Al", 0.7364, 0.8123, 0.6036], ["Al", 0.5587, 0.4436, 0.8588], ["N", 0.493, 0.7826, 0.893], ["O", 0.8737, 0.8199, 0.7289], ["N", 0.8964, 0.584, 0.6837], ["O", 0.77, 0.1141, 0.7395], ["N", 0.6779, 0.8805, 0.5456], ["Al", 0.503, 0.538, 0.6597], ["Al", 0.7803, 0.2541, 0.2715], ["O", 0.4902, 0.9071, 0.7078], ["Al", 0.4053, 0.9201, 0.7689], ["N", 0.6241, 0.2655, 0.3037], ["O", 0.7658, 0.1994, 0.8437], ["Al", 0.8861, 0.5927, 0.6112], ["Al", 0.9488, 0.3746, 0.5456], ["Al", 0.7698, 0.6145, 0.4392], ["Al", 0.2411, 0.2814, 0.7061], ["Al", 0.4433, 0.4453, 0.4679], ["Al", 0.7826, 0.8444, 0.3754], ["Al", 0.9911, 0.1029, 0.5775], ["Al", 0.1817, 0.6343, 0.8142], ["N", 0.8983, 0.3021, 0.2177], ["O", 0.2624, 0.6802, 0.6573], ["O", 0.1751, 0.1543, 0.3125], ["N", 0.2986, 0.2374, 0.4573], ["O", 0.117, 0.6458, 0.7498], ["Al", 0.3595, 0.1036, 0.4443], ["Al", 0.5209, 0.0689, 0.3025], ["N", 0.3303, 0.9578, 0.294], ["N", 0.1804, 0.6645, 0.479], ["N", 0.1889, 0.2263, 0.566], ["Al", 0.291, 0.3336, 0.2824], ["Al", 0.8102, 0.7877, 0.7973], ["O", 0.1642, 0.6342, 0.2529], ["N", 0.0907, 0.9003, 0.2426], ["N", 0.3032, 0.6853, 0.3595], ["Al", 0.1696, 0.8289, 0.4703], ["N", 0.5369, 0.976, 0.3629], ["N", 0.5276, 0.3893, 0.6014], ["Al", 0.9443, 0.7993, 0.2896], ["N", 0.3527, 0.5033, 0.4179], ["Al", 0.4, 0.991, 0.5581], ["Al", 0.344, 0.8738, 0.3619], ["Al", 0.1764, 0.4855, 0.6446], ["O", 0.5238, 0.0694, 0.9011], ["Al", 0.6513, 0.092, 0.4157], ["Al", 0.6214, 0.2269, 0.8684], ["Al", 0.0571, 0.8181, 0.3837], ["Al", 0.192, 0.3139, 0.4296], ["N", 0.9704, 0.7048, 0.4434], ["N", 0.3017, 0.4189, 0.6544], ["Al", 0.0129, 0.0867, 0.3472], ["N", 0.4336, 0.0917, 0.7412], ["N", 0.4114, 0.464, 0.8818], ["Al", 0.1896, 0.6691, 0.5505], ["N", 0.3519, 0.2397, 0.241], ["O", 0.5548, 0.9605, 0.8067], ["Al", 0.0597, 0.4408, 0.2454], ["N", 0.8293, 0.4135, 0.5891], ["N", 0.6784, 0.2536, 0.6689], ["Al", 0.1264, 0.5962, 0.3275], ["N", 0.2444, 0.9256, 0.4074], ["Al", 0.8822, 0.5488, 0.8297], ["O", 0.1792, 0.4023, 0.2752], ["O", 0.6623, 0.0554, 0.2723], ["N", 0.5858, 0.1504, 0.5487], ["N", 0.2742, 0.9973, 0.5095], ["O", 0.1883, 0.9599, 0.896], ["O", 0.4435, 0.479, 0.3146], ["N", 0.4294, 0.5385, 0.53], ["O", 0.3016, 0.1856, 0.6674], ["N", 0.7639, 0.0677, 0.4676], ["Al", 0.4931, 0.7277, 0.5572], ["O", 0.0569, 0.1356, 0.7075], ["N", 0.8483, 0.9641, 0.8189], ["Al", 0.636, 0.5847, 0.3175], ["N", 0.5483, 0.7109, 0.6263], ["N", 0.0405, 0.2358, 0.3865], ["N", 0.1348, 0.4907, 0.5752], ["Al", 0.7252, 0.4279, 0.7107], ["O", 0.4714, 0.63, 0.7188], ["Al", 0.1371, 0.875, 0.8362], ["Al", 0.9962, 0.9529, 0.6866], ["Al", 0.6611, 0.3082, 0.49], ["Al", 0.1787, 0.799, 0.2644], ["H", 0.4181, 0.2741, 0.2106], ["H", 0.5697, 0.303, 0.2833], ["H", 0.0621, 0.907, 0.2058], ["H", 0.8839, 0.2389, 0.1874], ["H", 0.1306, 0.2408, 0.9056], ["H", 0.3635, 0.4314, 0.9164], ["H", 0.581, 0.828, 0.9152], ["H", 0.7658, 0.4714, 0.9118]]}, "definitions": "The barrier for holes is the channel's valence edge less the insulator's, and that for electrons is the insulator's conduction edge less the channel's. By our own rule, the glass's valence edge passes over one filled level for every 20 anions, which in oxides usually puts it 0.2 to 0.7 eV under the highest, and with nitrogen can put it further. Its conduction edge passes over up to as many empty levels that are spread over fewer than ten atoms.", "run_times": ["r²SCAN and HSE06 on the channel in our DFT code, 2 runs (3 to 12 atoms): 22 to 28 s each on 16 vCPUs (AMD EPYC, Intel Xeon).", "melt, quench and vibrations of the glass with PET-MAD, 6 runs (135 atoms): 2,981 to 3,969 s each on 4 vCPUs (AMD EPYC).", "r²SCAN relaxation of the glass in our DFT code, 6 runs (135 atoms): 101 to 313 s each on 16 vCPUs (AMD EPYC, Intel Xeon).", "levels of the glass in our DFT code, once with HSE06 and twice with dielectric-dependent PBE0, 6 runs (135 atoms): 125 to 267 s each on 16 vCPUs (AMD EPYC).", "melt and quench of the film with PET-MAD, 16 runs (163 atoms): 945 to 3,179 s each on 4 vCPUs (AMD EPYC, Intel Xeon).", "relaxation of the sheet on the film with PET-MAD and D3, 16 runs (199 atoms): 283 to 2,265 s each on 4 vCPUs (AMD EPYC, Intel Xeon).", "r²SCAN+rVV10 relaxation of the stack in our DFT code, 16 runs (199 atoms): 60 to 195 s each on 16 vCPUs (AMD EPYC, Intel Xeon)."]}